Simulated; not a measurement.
{"formula": "Na3MnCr3Se8", "space_group": "R-3m", "property": "magnetocrystalline anisotropy and orbital moments", "method": {"name": "r²SCAN with spin–orbit coupling, in the projected form, by second variation, without the spins' canting", "program": "dft", "known_error": "On insulators with first-row d³ or high-spin d⁵ ions in our tests, it missed the measured anisotropy by up to 0.35 meV per magnetic atom. On eight of those in the DFT code, second variation missed by up to 0.13 meV, which was half of that crystal's measured value, and gave the wrong sign for one with a tiny anisotropy. r²SCAN has no unique form for spins that can tilt. On 60 random magnets with small cells, in the DFT code but with older PAW data and coarser k-meshes, the spin–orbit part in its multicollinear form, which we trust less, differed from the projected form's by a median of 21%, and had the other sign for 6."}, "notes": ["These values belong to the calculated collinear order, which may well not be the real one, and another order would have others.", "The anisotropy field is 2K/M, the magnetic hardness is √(K/μ₀M²), and the bound on the energy product is for a coercivity as large as that field.", "The anisotropy is for 0 K, and includes the dipolar energy. We haven't tested the orbital moments against measurements.", "An element's sites are numbered as they come in the structure.", "The remaining notes are on the crystal's structure and ground state.", "r²SCAN can choose the wrong magnetic order, or give one to a crystal that really has none."], "caution": "Some of these results are doubtful; see the notes after them.", "structure": {"cell": {"a": 7.417, "c": 20.598}, "sites": [["Na", "9d", 0.5, 0, 0.5], ["Mn", "3a", 0, 0, 0], ["Cr", "9e", 0.5, 0, 0], ["Se", "6c", 0, 0, 0.2657], ["Se", "18h", 0.1656, 0.8344, 0.0663]], "relaxed_in": "r²SCAN", "starting_structure": "a calculated one from the Alexandria database"}, "values": {"anisotropy_constant_MJ_per_m3": 0.15, "anisotropy_energy_meV_per_magnetic_atom": 0.074, "easy_axis": "c", "direction_is_clear_of_the_known_error": false, "anisotropy_field_T": 0.86, "magnetic_hardness_parameter": 1.0, "bound_on_the_energy_product_kJ_per_m3": 36, "spin_magnetisation_T": 0.43, "orbital_moments_μB": {"spins along c": {"Mn": 0.028, "Cr": 0.003, "Se1": 0.006, "Se2": 0.009}, "spins along a": {"Mn": 0.026, "Cr": -0.002, "Se1": 0.004, "Se2": 0.008}}}, "ground_state": {"method": "r²SCAN", "program": "dft", "energy_above_hull_meV_per_atom": 0, "magnetic_order": "ferromagnetic", "kind_of_order_is_decided_in_this_method": false}, "notes_on_the_results": {"notes": ["Spin–orbit coupling is added to the collinear state by second variation. In r²SCAN the spin moments within atomic spheres are Mn 3.42, Cr 2.92, Se1 −0.08, Se2 −0.12 μB. The magnetic atoms are taken to be those of Mn and Cr. Without spin–orbit coupling, and on a rough k-mesh, the gap is about 0.2 eV.", "The easy axis comes out as c. Spins at right angles to it, along a, cost 0.074 meV per magnetic atom more, so K = 0.146 MJ/m³, to within about 0.060 from the k-points and their smearing. In our tests on insulators semilocal functionals have missed by as much as this K, so which direction is easiest is in some doubt.", "In meV per magnetic atom, the energy along a less that along c is made of +0.121 from spin–orbit coupling in second variation and −0.047 from the dipolar fields between the atoms (without a sample's shape). Half the change in each element's spin–orbit energy is Na +0.000, Mn +0.004, Cr −0.015, Se +0.122. That splits what two elements cause together equally between them, and would add up to the first part if second order were exact.", "Orbital moments are means over a site's atoms, projected on orthogonalised (Löwdin) atomic orbitals, in second variation, and positive where parallel to the atom's spin.", "The dipolar part is summed over the spin density of the run without spin–orbit coupling. It leaves out each atom's field on itself, taking an atom to be all the points that lie nearest to it. With touching spheres as the atoms, it would be −0.046 meV per magnetic atom, in place of −0.047.", "In its projected form, r²SCAN sees the spin density only along the direction that is being tested, so a tilt of the spins away from that direction has no exchange field. Symmetry lets the spins cant when they lie along some of these directions. The projected form leaves out the energy of that canting, which can exceed the whole anisotropy, and reverse its sign. Second variation in the multicollinear form, which includes canting but can also give an ion a false anisotropy, above all one of spin ½, would make the whole energy along a less that along c +0.072 meV per magnetic atom, in place of +0.074.", "The finest k-mesh has 1,000 points, with a smearing of 0.1 eV. The directions are compared by their free energies at that smearing. Summing the second variation by tetrahedra, which have no smearing but converge more slowly with the k-mesh, would make the whole energy along a less that along c +0.013 meV per magnetic atom, in place of +0.074. The PAW data and the cutoff, of 528 eV, are the defaults of the DFT code.", "The remaining notes are on the crystal's structure and ground state.", "The magnetic order is undecided, since the lowest states are too close to rank with confidence.", "The gap depends on the order: in r²SCAN and on the same k-points, another state, with opposed spins and no net moment, has a gap of 0.35 eV.", "Calculated moments can open a gap as narrow as this crystal's in one that is really a metal, as r²SCAN's do in TaSe₂, though a real gap may also be wider."]}, "run_times": {"this_property": ["r²SCAN single point (15 atoms, 5×5×5 k-mesh, spin-polarised): 78 s on 8 vCPUs (Intel Xeon).", "NumPy and SciPy, dipolar sum over the spin density: 21 s on 8 vCPUs (Intel Xeon).", "r²SCAN single point with force-theorem magnetic anisotropy, continued from the converged state, 2 runs (15 atoms, 5×5×5 k-mesh, 10×10×10 k-mesh for the non-self-consistent bands, spin-polarised): 3.5 to 11 min each on 8 vCPUs (Intel Xeon).", "Together these used 2.2 vCPU-hours."]}}